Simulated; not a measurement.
{"material": "amorphous B₃₂Ge₂₃Zr₂₃Si₂₂ oxide", "family": "silicate glasses and oxynitrides", "design": {"base": "B", "second": "Si", "second_percent": 22, "third": "Ge", "third_percent": 23, "fourth": "Zr", "fourth_percent": 23, "nitrogen": 0}, "nominal_atomic_percent": {"B": 11.27, "Ge": 8.1, "O": 64.79, "Si": 7.75, "Zr": 8.1}, "method": "One cell of this glass, which learned potentials quenched from the melt and DFT then relaxed. One cell's values scatter about the glass's. Springs kept the hot anions from pairing. So fast a quench leaves more disorder than a real glass has, and the composition may really crystallise or unmix. VASP then calculated the cells in r²SCAN+rVV10 at one k-point, without spin. A cell counts as relaxed if no force is over 0.15 eV/Å. A learned potential proposes how the ions follow a strain or a field, and directions in which it slides are pinned. That can leave one cell's modulus a fifth too high. The moduli are Voigt's averages, an upper bound. Neighbours are counted within 1.32 times the cation's usual distance to its three nearest anions, and their means are over the cations. The mean bond length averages each kind of bond's median. The formation energy is from the elements' crystals and molecules, whose runs had their own cutoff and k-meshes, with no correction. The electrons' responses are plain r²SCAN's. The spectrum is of independent electrons on a finer mesh, with the empty bands raised by HSE06's shift. Tauc's line is fitted where α is 30,000 to 200,000 per cm, and no gap is given where it ends well below the cells' lowest transitions. The index is at 633 nm, from ε∞ in a finite field, with that spectrum's dispersion.", "check_against_measurements": {"summary": "Against measurements on dense films and bulk glasses of oxides and oxynitrides, this method's mean error, and its root-mean-square error in a change, were: density 1% low and 5% (45 cases); Young's modulus 18% low and 21% (29 cases); index 1% high and 3% (34 cases); dielectric constant κ 3% low and 37% (76 cases); Tauc gap 13% low and 23% (31 cases, and 1 with no value). Over amorphous materials of all sorts, they were 1% high and 2% for 50 bond lengths, and 1% high and 13% for 53 coordination numbers. No formation energy or thermal conductivity was compared.", "properties": {"density": {"bar": "met", "least_change_taken_as_resolved": "12%"}, "Young's modulus": {"bar": "missed, with an error in a change of 21% (23% among films), against a bar of 11% and 64% for predicting no change", "least_change_taken_as_resolved": "26%"}, "refractive index": {"bar": "missed, with an error in a change of 4.1% among films, against a bar of 3.5% and 19% for predicting no change", "least_change_taken_as_resolved": "7%"}, "dielectric constant κ": {"bar": "missed, with an error in a change of 37% (45% among films), against a bar of 15% and 90% for predicting no change", "least_change_taken_as_resolved": "57%"}, "Tauc gap": {"bar": "missed, with an error in a change of 23%, against a bar of 9% and 39% for predicting no change", "least_change_taken_as_resolved": "26%"}, "mean bond length": {"bar": "missed, with an error in a change of 2.7% among films, against a bar of 2% and 22% for predicting no change", "least_change_taken_as_resolved": "4%"}, "mean coordination number": {"bar": "missed, with an error in a change of 13% (15% among films), against a bar of 10% and 69% for predicting no change", "least_change_taken_as_resolved": "17%"}}}, "atoms_in_the_cell": {"B": 12, "Ge": 8, "O": 64, "Si": 7, "Zr": 8}, "density_g_per_cm3": 3.119, "youngs_modulus_gpa": 49.479, "mean_coordination": 4.086, "mean_bond_length_angstrom": 1.729, "formation_energy_ev_per_atom": -2.67, "static_dielectric_constant": 6.796, "refractive_index": 1.649, "tauc_gap_ev": 5.688, "bulk_modulus_gpa": 29.925, "shear_modulus_gpa": 20.205, "electronic_dielectric_constant": 2.665, "hse06_gap_between_levels_at_gamma_ev": 5.084, "failures": [], "structure_from_the_learned_potential": {"cubic_cell_side_angstrom": 11.23, "positions_angstrom": {"B": [[8.459, 5.115, 5.702], [2.572, 4.712, 0.811], [6.531, 3.548, 9.774], [8.908, 7.553, 5.693], [3.586, 11.025, 9.729], [4.533, 6.578, 3.595], [2.16, 3.001, 7.422], [3.642, 4.359, 4.247], [11.015, 0.395, 10.243], [2.314, 2.299, 1.755], [6.999, 9.576, 8.556], [9.851, 3.35, 4.715]], "Ge": [[4.74, 5.465, 10.599], [0.054, 3.118, 9.093], [9.582, 5.193, 1.786], [3.687, 8.461, 10.397], [5.145, 9.756, 6.368], [6.669, 6.165, 2.002], [5.0, 2.204, 3.007], [11.154, 6.886, 4.055]], "O": [[9.157, 5.48, 8.728], [2.306, 5.894, 1.394], [5.8, 4.658, 9.464], [10.32, 3.616, 1.899], [4.797, 9.004, 0.434], [0.605, 5.701, 5.132], [5.139, 0.504, 3.536], [9.293, 5.505, 0.103], [3.282, 4.542, 10.878], [7.342, 7.507, 1.192], [1.249, 1.477, 1.921], [2.081, 3.567, 1.401], [6.862, 9.107, 9.827], [3.578, 9.736, 9.201], [2.735, 9.945, 2.297], [9.772, 7.737, 4.63], [8.146, 6.416, 5.806], [0.314, 8.94, 1.672], [9.998, 3.119, 7.92], [9.127, 9.475, 0.304], [3.684, 8.905, 6.009], [8.79, 8.505, 6.612], [6.019, 9.127, 7.702], [5.461, 5.422, 0.964], [2.231, 11.174, 6.907], [1.532, 4.046, 6.811], [7.988, 5.1, 2.455], [1.6, 2.536, 8.591], [4.761, 3.578, 4.003], [11.194, 3.138, 4.843], [10.774, 6.302, 2.437], [3.243, 2.388, 6.892], [10.831, 10.69, 9.298], [0.104, 4.635, 9.939], [3.395, 0.026, 11.051], [7.981, 4.246, 6.657], [11.227, 11.192, 0.31], [6.245, 0.247, 0.511], [6.163, 2.708, 10.772], [10.698, 7.296, 10.023], [9.008, 2.329, 4.47], [4.338, 6.962, 9.799], [5.878, 6.335, 3.547], [10.884, 1.814, 10.275], [9.363, 4.643, 4.786], [2.108, 8.335, 11.164], [6.248, 9.7, 5.013], [10.169, 0.555, 2.914], [6.42, 2.446, 2.069], [7.783, 0.191, 3.753], [0.257, 9.09, 6.964], [3.952, 7.571, 2.909], [3.734, 5.702, 4.334], [8.46, 1.694, 0.63], [6.178, 9.782, 2.395], [1.289, 7.97, 3.931], [3.803, 0.829, 8.887], [3.599, 1.76, 1.989], [4.833, 0.268, 6.514], [9.692, 0.029, 5.62], [7.67, 3.26, 9.081], [2.421, 3.757, 4.362], [8.039, 10.396, 8.237], [1.073, 10.738, 4.422]], "Si": [[10.145, 5.797, 9.988], [6.399, 10.63, 3.736], [1.132, 4.199, 5.244], [9.213, 0.726, 4.268], [3.519, 0.813, 7.287], [6.845, 1.74, 0.644], [8.657, 4.064, 8.1]], "Zr": [[10.909, 9.05, 10.984], [7.152, 9.325, 0.489], [1.771, 9.549, 5.845], [4.381, 10.718, 1.454], [0.861, 10.711, 2.553], [9.761, 10.097, 7.238], [10.305, 1.809, 1.255], [2.195, 7.801, 2.0]]}}, "structure_relaxed_by_dft": {"cubic_cell_side_angstrom": 11.231, "positions_angstrom": {"B": [[8.465, 5.117, 5.689], [2.578, 4.716, 0.819], [6.543, 3.546, 9.777], [8.898, 7.567, 5.696], [3.6, 11.033, 9.725], [4.529, 6.604, 3.618], [2.155, 2.987, 7.406], [3.645, 4.369, 4.249], [11.015, 0.389, 10.254], [2.315, 2.305, 1.77], [6.99, 9.599, 8.558], [9.848, 3.355, 4.69]], "Ge": [[4.736, 5.458, 10.604], [0.064, 3.114, 9.089], [9.574, 5.198, 1.794], [3.684, 8.468, 10.393], [5.145, 9.748, 6.365], [6.654, 6.168, 2.011], [5.002, 2.203, 3.017], [11.149, 6.899, 4.06]], "O": [[9.183, 5.455, 8.721], [2.331, 5.914, 1.392], [5.821, 4.671, 9.477], [10.312, 3.62, 1.939], [4.786, 8.998, 0.446], [0.603, 5.706, 5.129], [5.138, 0.499, 3.547], [9.296, 5.477, 0.099], [3.279, 4.527, 10.879], [7.346, 7.498, 1.188], [1.253, 1.473, 1.926], [2.084, 3.581, 1.428], [6.872, 9.125, 9.833], [3.584, 9.741, 9.191], [2.73, 9.965, 2.298], [9.769, 7.757, 4.632], [8.149, 6.419, 5.806], [0.317, 8.939, 1.683], [10.008, 3.094, 7.914], [9.137, 9.456, 0.296], [3.69, 8.897, 5.98], [8.773, 8.523, 6.616], [6.004, 9.133, 7.715], [5.429, 5.43, 0.986], [2.238, 11.159, 6.913], [1.506, 4.028, 6.805], [7.974, 5.096, 2.454], [1.605, 2.517, 8.582], [4.772, 3.594, 3.995], [11.192, 3.136, 4.819], [10.771, 6.315, 2.436], [3.244, 2.381, 6.873], [10.837, 10.687, 9.301], [0.122, 4.625, 9.95], [3.413, 0.022, 11.051], [8.002, 4.236, 6.643], [11.226, 11.184, 0.32], [6.257, 0.238, 0.518], [6.175, 2.707, 10.777], [10.707, 7.282, 10.028], [8.995, 2.332, 4.459], [4.32, 6.957, 9.802], [5.879, 6.361, 3.561], [10.89, 1.81, 10.279], [9.362, 4.65, 4.76], [2.096, 8.363, 11.162], [6.259, 9.694, 5.017], [10.172, 0.561, 2.913], [6.421, 2.428, 2.074], [7.785, 0.183, 3.737], [0.236, 9.085, 6.952], [3.949, 7.613, 2.944], [3.724, 5.715, 4.336], [8.474, 1.703, 0.635], [6.165, 9.775, 2.397], [1.287, 7.989, 3.935], [3.811, 0.838, 8.881], [3.603, 1.762, 1.995], [4.842, 0.262, 6.509], [9.689, 0.03, 5.612], [7.677, 3.252, 9.074], [2.426, 3.757, 4.366], [8.018, 10.435, 8.223], [1.082, 10.755, 4.439]], "Si": [[10.154, 5.78, 9.991], [6.4, 10.624, 3.739], [1.125, 4.197, 5.234], [9.207, 0.731, 4.26], [3.525, 0.81, 7.279], [6.855, 1.734, 0.645], [8.667, 4.045, 8.088]], "Zr": [[10.932, 9.04, 10.982], [7.161, 9.322, 0.495], [1.767, 9.536, 5.844], [4.382, 10.722, 1.466], [0.852, 10.715, 2.57], [9.753, 10.113, 7.247], [10.321, 1.826, 1.256], [2.208, 7.816, 2.004]]}}, "run_times": ["melt and quench on the learned potential PET-MAD-S 1.6 (with VASP's single points, to correct its pressure), 6 runs (97 to 102 atoms): 7,287 to 10,013 s each on 4 vCPUs (AMD EPYC).", "r²SCAN+rVV10 relaxation in VASP, 6 runs (97 to 102 atoms): 412 to 812 s each on 16 vCPUs (AMD EPYC, Intel Xeon).", "r²SCAN response to a field in VASP, 4 runs (97 to 102 atoms): 900 to 2,830 s each on 16 vCPUs (AMD EPYC, Intel Xeon).", "r²SCAN+rVV10 force constants in VASP, 4 runs (97 to 102 atoms): 979 to 1,333 s each on 16 vCPUs (AMD EPYC, Intel Xeon).", "r²SCAN+rVV10 elastic constants in VASP, 6 runs (97 to 102 atoms): 1,388 to 2,001 s each on 16 vCPUs (AMD EPYC, Intel Xeon).", "HSE06 levels in VASP, 4 runs (97 to 102 atoms): 154 to 244 s each on 16 vCPUs (AMD EPYC, Intel Xeon).", "r²SCAN optical spectrum in VASP, 4 runs (97 to 102 atoms): 602 to 935 s each on 16 vCPUs (AMD EPYC)."]}